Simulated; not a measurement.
{"subject": "Diffusion of one O adatom on monolayer 1T-PtS₂", "series": ["Adatoms on monolayer 1T-PtS₂, in which the adatom changes", "O adatoms on free-standing monolayers, in which the monolayer changes"], "substrate": "The cell has Pt₁₆S₃₂ and one adatom, in 14.09 × 14.09 Å at 60°, and is 18.0 Å high. The sheet is free-standing, with no atom held, and its unstrained r²SCAN+rVV10 lattice constant is 3.523 Å. The clean slab was relaxed in each semilocal method, also from one random shake, which found nothing lower by over 0.02 eV.", "method": {"r²SCAN+rVV10": "Plane-wave PAW in the DFT code, with a cutoff of 570 eV (the middle of a smooth one), 2 × 2 k-points centred on Γ, Gaussian smearing of 0.01 eV extrapolated to zero, and a dipole correction. Spin is collinear, with a free moment. Each site and saddle is converged to 0.03 eV/Å on DFT's own forces, and each saddle's DFT curvature along its path is negative or nearly zero, unless a doubt says otherwise. Forces had an SCF tolerance of 1e-6 eV an atom, which is looser than the default. Each energy had the default, and the program's search for lower electronic states.", "rev-vdW-DF2": "Converged in the same way at its own lattice constant (+0.8%), with a cutoff of 510 eV. Its points began at r²SCAN+rVV10's, and it had no search of its own for other sites or paths.", "PBEsol": "Converged in the same way at its own lattice constant (+0.3%), with a cutoff of 510 eV. Its points began at r²SCAN+rVV10's, and it had no search of its own for other sites or paths.", "HSE06+D3(BJ)": "Single points on r²SCAN+rVV10's structures, at 510 eV, with the search for lower electronic states. D3 has its published weights, under which its coefficients can jump along a path, so the barriers are HSE06's without it. Only each route's highest saddle was repeated.", "search": "The learned potential PET-MAD-S v1.6.0, corrected to this case's 15 r²SCAN+rVV10 points, proposed the structures. From 8 unlike places it found 2 sites and traced 3 paths between sites. Exchange with the surface's atoms isn't covered. Every energy here is DFT's, but which sites a saddle joins, and the stability of each point in other directions, rest on that corrected potential.", "left_out": "The energies have no zero-point or thermal part, and no spin–orbit coupling. The cell is neutral, and the surface has no defects but those named."}, "known_errors": ["Against 87 measured barriers on flat faces, mostly of metals, r²SCAN+rVV10's median error is 26% (0.08 eV), more often too high than too low, which misses our mark of 20%. Between cases that share an adatom or a substrate and differ by over 0.1 eV, it has the right order in 169 of 186 pairs, with a mean error of 47% of the mean difference. The measurements have errors too, and those of different laboratories sometimes differ severalfold. Only 9 of them aren't on metals (Ge(001), Si(001), TiO2(110), graphene), and there the median error is 31% (0.09 eV), or 26% in PBEsol.", "Against 26 measured adsorption energies of metal atoms, nearly all on metals, r²SCAN+rVV10's median error is 26% (0.53 eV; always guessing the measured median gives 15%), and it binds too strongly in 21. That misses our mark of 10%.", "A harder search from other starts, begun on another potential, was made for 10 random cases of this sort. It changed 1 of 8 barriers by over 0.03 eV (+0.03 eV), and 1 more had a value in only one of the searches. Rearranged structures are only met by chance, and it met one over 0.1 eV below the usual search's lowest in none of those cases. In one its lowest site was 0.4 eV (15%) higher.", "In 5 random cases on sheets, a wider cell changed barriers by a mean of 0.01 eV (2% of their mean size) and at most 0.02 eV, and adsorption energies by a mean of 0.03 eV (1% of their mean size) and at most 0.08 eV. In 1 case the larger cell gave no barrier."], "meanings": "An adsorption energy is from the clean slab and the free atom, and is negative where the atom binds. A barrier for hopping is the highest saddle on the lowest route that was found from the adatom's lowest site to a copy of it, less that site's energy. A structure counts as rearranged, and not as a site, if an atom of the slab has left its place, or if the adatom lies over 2 Å below where it would touch the slab from above (by covalent radii).", "energies_eV": {"barrier for hopping, in the easiest direction": {"r²SCAN+rVV10": 2.482, "rev-vdW-DF2": 2.27, "PBEsol": 2.291, "HSE06": 2.542}, "adsorption energy": {"r²SCAN+rVV10": -3.775, "rev-vdW-DF2": -4.04, "PBEsol": -4.435, "HSE06+D3(BJ)": -3.543}}, "agreement_between_methods": ["The barrier for hopping spans 0.272 eV among these 4 methods, or 11% of their mean size.", "The adsorption energy spans 0.892 eV among these 4 methods, or 23% of their mean size.", "They agree on the sign of each energy that more than one of them gives."], "rates_per_second": {"about": "At 25, 100, 250 and 400 °C, for crossing one copy of that saddle from the site that its barrier counts from, by transition-state theory with no tunnelling or recrossing. The prefactors haven't been checked against measurements, and an error of 0.1 eV in a barrier changes a rate 49-fold at 25 °C and 5.6-fold at 400 °C.", "hopping, in the easiest direction": {"prefactor": "6.2e12, 7.8e12, 1.1e13, 1.4e13 (assumed to be kT/h, so these rates may be tenfold off or more)", "r²SCAN+rVV10": "6.9e-30, 2.3e-21, 1.3e-11, 3.7e-6", "rev-vdW-DF2": "2.6e-26, 1.7e-18, 1.5e-9, 1.4e-4", "PBEsol": "1.2e-26, 8.9e-19, 9.3e-10, 9.9e-5", "HSE06": "6.7e-31, 3.6e-22, 3.5e-12, 1.3e-6", "fastest_over_slowest": "4.0e4, 4.7e3, 4.2e2, 1.1e2"}}, "routes_in_r²SCAN+rVV10": {"barrier for hopping, in the easiest direction": "Routes of this height span the whole plane. On the corrected potential one of them has 1 move, of 3.5 Å, and advances by (3.5, 0.0) Å."}, "sites_and_saddles_in_r²SCAN+rVV10": {"lowest site": {"place": "the site above S", "nearest_neighbours_A": "1 S at 1.47", "height_over_the_clean_slab's_outermost_atom_A": 1.36, "most_displaced_atom_of_the_slab": "S, by 0.11 Å", "adatom's_Bader_charge_e": -1.21, "adatom's_Hirshfeld_moment_muB": 0.0, "highest_filled_and_lowest_empty_level_at_the_sampled_k_points_from_the_vacuum_eV": {"r²SCAN+rVV10": [-6.77, -4.96], "HSE06+D3(BJ)": [-7.11, -4.73]}, "atoms_around_the_adatom_A": "O 0.00 0.00 0.00; S 0.00 0.00 -1.47; Pt -1.77 -1.02 -2.60; Pt 0.00 2.04 -2.60; Pt 1.77 -1.02 -2.60; S -3.52 -0.01 -1.35; S -1.76 3.06 -1.35; S -1.77 -3.05 -1.35; S 1.76 3.06 -1.35; S 1.77 -3.05 -1.35; S 3.53 -0.01 -1.35"}, "saddle of the hop": {"energy_over_the_lowest_site_eV": 2.482, "place": "0.5 Å from the site above a chalcogen of the lower plane", "nearest_neighbours_A": "2 S at 1.75", "height_over_the_clean_slab's_outermost_atom_A": 1.13, "most_displaced_atom_of_the_slab": "S, by 0.40 Å", "adatom's_Bader_charge_e": -0.88, "adatom's_Hirshfeld_moment_muB": 0.0, "highest_filled_and_lowest_empty_level_at_the_sampled_k_points_from_the_vacuum_eV": {"r²SCAN+rVV10": [-6.1, -5.47], "HSE06+D3(BJ)": [-6.41, -5.2]}, "adatom's_rough_share_of_the_motion_along_the_path": 0.27, "atoms_around_the_adatom_A": "O 0.00 0.00 0.00; S 1.45 -0.37 -0.92; S -1.45 -0.37 -0.92; Pt 0.00 -1.52 -2.40; S 0.00 2.67 -1.09; Pt -1.73 1.56 -2.29; Pt 1.73 1.56 -2.29; S 0.00 0.57 -3.59; S 0.00 -3.55 -1.15"}}, "clean_surface": {"band_edges_on_a_Γ_centred_3x3_mesh_from_the_vacuum_eV": {"r²SCAN+rVV10": [-6.68, -4.6], "HSE06+D3(BJ)": [-7.04, -4.33]}, "the_same_at_the_k_points_of_the_adatom's_runs,_which_can_miss_the_edges": {"r²SCAN+rVV10": [-6.68, -4.6], "HSE06+D3(BJ)": [-7.08, -4.33]}}, "free_atom": {"moment_muB": {"r²SCAN+rVV10": 2.0, "rev-vdW-DF2": 2.0, "PBEsol": 2.0, "HSE06+D3(BJ)": 2.0}}, "run_times": ["r²SCAN+rVV10 scan of a sheet's lattice constant in the DFT code (3 atoms): 19 s on 8 vCPUs (AMD EPYC).", "r²SCAN+rVV10 relaxation of a clean slab (48 atoms): 124 s on 16 vCPUs (AMD EPYC).", "search for sites and paths on the learned potential PET-MAD-S v1.6.0 (49 atoms): 83 s on 8 vCPUs (AMD EPYC).", "r²SCAN+rVV10 single points that steer the search in the DFT code, 5 runs (49 atoms): 15 to 22 s each on one H100.", "search for sites and paths on the learned potential PET-MAD-S v1.6.0, corrected to the DFT points so far, 2 runs (49 atoms): 402 to 692 s each on 8 vCPUs (AMD EPYC).", "r²SCAN+rVV10 points that settle a minimum, and its search for lower states, in the DFT code (49 atoms): 30 s on one H100.", "r²SCAN+rVV10 points that settle a saddle, and its search for lower states, in the DFT code (49 atoms): 133 s on one H100.", "r²SCAN+rVV10 single point of a clean slab, with the search for lower states, in the DFT code (48 atoms): 245 s on 16 vCPUs (AMD EPYC 9755).", "r²SCAN+rVV10 states of a free atom in the DFT code (1 atoms): 51 s on 8 vCPUs (AMD EPYC).", "r²SCAN+rVV10 single point of a clean slab, for its band edges, in the DFT code (48 atoms): 8 s on one H100.", "rev-vdW-DF2 scan of a sheet's lattice constant in the DFT code (3 atoms): 51 s on 8 vCPUs (Intel Xeon).", "rev-vdW-DF2 relaxation of a clean slab, 2 runs (48 atoms): 15 to 245 s each on 16 vCPUs (Intel Xeon).", "rev-vdW-DF2 single point of a clean slab, with the search for lower states, in the DFT code (48 atoms): 15 s on one H100.", "rev-vdW-DF2 states of a free atom in the DFT code (1 atoms): 38 s on 8 vCPUs (AMD EPYC).", "rev-vdW-DF2 points that settle a minimum, and its search for lower states, in the DFT code (49 atoms): 23 s on one H100.", "rev-vdW-DF2 points that settle a saddle, and its search for lower states, in the DFT code (49 atoms): 34 s on one H100.", "PBEsol scan of a sheet's lattice constant in the DFT code (3 atoms): 34 s on 8 vCPUs (Intel Xeon).", "PBEsol relaxation of a clean slab, 2 runs (48 atoms): 13 to 53 s each on 16 vCPUs (AMD EPYC, Intel Xeon).", "PBEsol single point of a clean slab, with the search for lower states, in the DFT code (48 atoms): 11 s on one H100.", "PBEsol states of a free atom in the DFT code (1 atoms): 16 s on 8 vCPUs (AMD EPYC).", "PBEsol points that settle a minimum, and its search for lower states, in the DFT code (49 atoms): 23 s on one H100.", "PBEsol points that settle a saddle, and its search for lower states, in the DFT code (49 atoms): 39 s on one H100.", "HSE06+D3(BJ) single point of a clean slab, with the search for lower states, in the DFT code (48 atoms): 460 s on 32 vCPUs (AMD EPYC).", "HSE06+D3(BJ) states of a free atom in the DFT code (1 atoms): 41 s on 8 vCPUs (AMD EPYC).", "HSE06+D3(BJ) single point of a clean slab, for its band edges, in the DFT code (48 atoms): 9 s on one H100.", "HSE06+D3(BJ) single points, with the search for lower states, in the DFT code (49 atoms): 64 s on one H100."]}